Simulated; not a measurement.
{"formula": "Ca3Y3Sn4", "space_group": "Amm2", "property": "Mössbauer parameters", "of": {"nucleus": "119Sn"}, "method": {"name": "r²SCAN", "program": "dft", "known_error": "In our tests its isomer shifts missed 27 measured ones by 0.12 mm/s on average, and its splittings were typically a quarter off, and too large for tin(II)."}, "notes": ["The parameters are for atoms at rest. Velocities are for the γ ray of 23.87 keV. The splitting has the sign of eQVzz, for the excited level's tabulated quadrupole moment Q of −132 mb (Stone, IAEA, INDC(NDS)-0833, 2021). A site's number counts its element's sites in the structure's order.", "The isomer shift is against CaSnO₃ or SnO₂, from the density at the nucleus by a straight line that is fitted to the measured shifts of 27 sites. How well it ranks similar crystals hasn't been tested.", "Spin–orbit coupling is left out, which can move the gradients at and beside Sn. In our tests it moved some heavy elements' by next to nothing, and Bi's in Bi₂Se₃ by over half."], "structure": {"cell": {"a": 4.528, "b": 11.351, "c": 11.506}, "sites": [["Ca", "2a", 0, 0, 0], ["Ca", "4e", 0.5, 0.2483, 0.0754], ["Y", "2a", 0, 0, 0.6539], ["Y", "4d", 0, 0.1732, 0.3274], ["Sn", "2b", 0.5, 0, 0.2075], ["Sn", "2b", 0.5, 0, 0.456], ["Sn", "4e", 0.5, 0.1276, 0.8217]], "relaxed_in": "r²SCAN", "starting_structure": "a guess, made by putting other elements into a known structure and scaling its cell"}, "values": {"sites": {"Sn1": {"isomer_shift_mm_per_s": 1.87, "quadrupole_splitting_mm_per_s": -1.56, "Vzz_1e21_V_per_m2": 18.7, "asymmetry": 0.09, "Vzz_axis": "along c (towards a neighbouring Sn)"}, "Sn2": {"isomer_shift_mm_per_s": 1.82, "quadrupole_splitting_mm_per_s": -1.34, "Vzz_1e21_V_per_m2": 16.1, "asymmetry": 0.11, "Vzz_axis": "along c (towards a neighbouring Sn)"}, "Sn3": {"isomer_shift_mm_per_s": 1.85, "quadrupole_splitting_mm_per_s": -1.42, "Vzz_1e21_V_per_m2": 17.1, "asymmetry": 0.02, "Vzz_axis": "towards a neighbouring Sn"}}, "mean_isomer_shift_mm_per_s": 1.85}, "ground_state": {"method": "r²SCAN", "program": "dft", "energy_above_hull_meV_per_atom": 92, "magnetic_order": "none"}, "notes_on_the_results": {"notes": ["By Löwdin's projections, Sn1's valence shell holds 1.39 s and 3.32 p electrons, of which the p orbital along the axis of Vzz holds 0.90 electrons, and the two across it 1.21 each on average; Sn2's valence shell holds 1.36 s and 3.28 p electrons, of which the p orbital along the axis of Vzz holds 0.89 electrons, and the two across it 1.19 each on average; Sn3's valence shell holds 1.38 s and 3.31 p electrons, of which the p orbital along the axis of Vzz holds 0.90 electrons, and the two across it 1.21 each on average. These counts move charge from anions to cations, so they compare only between sites with like neighbours, and to about 0.03 electron. In our tests such counts followed large changes of a gradient, but not always those of about 10%. In a few test crystals an s electron was worth about +3.6 mm/s of shift, and a p electron −0.4."]}, "run_times": {"this_property": ["r²SCAN single point with electric field gradients, 2 runs (10 atoms): 22 s (640 k-points) and 31 s (1,300 k-points) on 16 vCPUs.", "r²SCAN single point (10 atoms, 288 k-points): 56 s on 4 vCPUs (AMD EPYC).", "Together these used 18 vCPU-minutes."]}}